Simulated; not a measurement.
{"formula": "BaIr12B6", "space_group": "R-3m", "property": "plasma frequency and Fermi velocity", "method": {"name": "r²SCAN", "program": "The DFT code and BoltzTraP2 26.3.1", "known_error": "In our tests on 28 metals, its plasma frequencies missed the measured ones by 13% in the median and were mostly too high, most of all in the magnets Fe and FeSn, at 1.7 and 2.6 times the measured."}, "notes": ["BoltzTraP2 interpolated the bands from 1936 irreducible k-points. The sums over the Fermi surface are at 300 K, without spin–orbit coupling. The plasma frequency is Drude's, unscreened. All electrons are taken to have one mean free path λ, which isn't calculated. Correlations that make electrons heavier are left out."], "structure": {"cell": {"a": 10.247, "c": 8.247}, "sites": [["Ba", "3a", 0, 0, 0], ["Ir", "18g", 0.3647, 0, 0.5], ["Ir", "18h", 0.0887, 0.9113, 0.3631], ["B", "18h", 0.1444, 0.8556, 0.6284]], "relaxed_in": "r²SCAN", "starting_structure": "a calculated one from the Alexandria database"}, "values": {"plasma_frequency_eV": 2.82, "rms_fermi_velocity_1e5_m_per_s": 2.43, "resistivity_times_mean_free_path_1e-16_ohm_m2": 16.6, "lowest_plasma_frequency_eV": 2.67, "highest_plasma_frequency_eV": 3.1, "resistivity_times_mean_free_path_along_best_axis_1e-16_ohm_m2": 16.2, "resistivity_times_mean_free_path_along_worst_axis_1e-16_ohm_m2": 16.9}, "ground_state": {"method": "r²SCAN", "program": "dft", "energy_above_hull_meV_per_atom": 31, "magnetic_order": "none"}, "notes_on_the_results": {"notes": ["The plasma frequency is 2.67 eV in the ab plane and 3.10 along c, with a root mean square of 2.82. On their own k-mesh, these sums have 0.68 states per eV and atom at the Fermi level.", "The resistivity times λ is 16.9 × 10⁻¹⁶ Ω m² in the ab plane and 16.2 along c, with a harmonic mean of 16.6."]}, "run_times": {"this_property": ["r²SCAN single point with band energies, 11 runs (19 atoms, 176 k-points): from 9 s (bands at 44 k-points) to 75 s (bands at 646 k-points) on 16 vCPUs (AMD EPYC), summing to 7.5 min.", "BoltzTraP2, band interpolation and Boltzmann transport, 5 runs (19 atoms, 12 bands): from 4 s (44 irreducible k-points) to 29 s (1,936 irreducible k-points) on 4 vCPUs (AMD EPYC), summing to 49 s.", "Together these used 2.0 vCPU-hours."]}}